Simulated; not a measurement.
{"formula": "Sn2VI6", "space_group": "C2/m", "property": "orbital make-up of the electronic states", "method": {"name": "r²SCAN+U+rVV10 (U = 1 eV on V), with Löwdin's projections of the states", "program": "our DFT code", "known_error": "In our tests on eleven compounds of Cr to Ni, VASP's U, which acts on other orbitals than our DFT code's, gave the d states 1 to 9 points more of the valence edge, in one made the lowest empty state another band's, and moved the d states' centre up by up to 0.4 eV and the anion's p down by up to 0.6 in the five where those were compared, while another choice of orbitals often changes a share by 10 to 60% of itself."}, "notes": ["Our DFT code projects the states on free atoms' orbitals, made orthogonal by Löwdin's method, and our own script averages over energy, so counts and shares are approximate.", "A shell's centre is the mean energy of the middle 80% of its filled states, over all its element's atoms, and its marks are the means around their 10% and 90% points. Its count includes its share of the bonds, so a formally empty shell has one too.", "Energies are from the valence-band top, and states are counted down to −17 eV. A shell may have gaps between its marks, so its centre is a mean and needn't be a level. Weight in a distant band can pull a mark far out, and the centre too.", "The U lowers the filled states of the shell that it acts on and raises the empty ones, so these figures depend on its size.", "The shares of the highest filled and the lowest empty state are means over any states that are degenerate with them. Those within 0.3 eV can differ, since a flatter band nearby can outweigh that state.", "The rest of the states lies in shells that aren't named, such as most elements' outer s, or in no orbital, as between the atoms. Most metals' empty p shells aren't projected on, so their neighbours' counts and shares take in part of that weight.", "These states are calculated without spin–orbit coupling, which would split I 5p and Sn 5p.", "The remaining notes are on the crystal's structure and ground state.", "In our tests on five chlorides and bromides, the gap in r²SCAN with a U was up to 1.5 eV too narrow.", "With spin–orbit coupling a gap in r²SCAN+U+rVV10 is usually too narrow, so it needn't be nearer the real one than the gap without.", "r²SCAN+U+rVV10 can choose the wrong magnetic order, or give one to a crystal that really has none."], "caution": "The crystal's structure or ground state is in some doubt; see the notes after the results.", "values": {"filled_shells": {"Sn 5s": {"electrons_per_atom": 2.0, "centre_eV": -5.9, "lower_mark_eV": -8.2, "upper_mark_eV": -0.8}, "Sn 5p": {"electrons_per_atom": 1.7, "centre_eV": null, "lower_mark_eV": null, "upper_mark_eV": -2.4}, "V 3d": {"electrons_per_atom": 3.7, "centre_eV": -1.51, "lower_mark_eV": -3.3, "upper_mark_eV": -0.7}, "I 5p": {"electrons_per_atom": 5.3, "centre_eV": -2.82, "lower_mark_eV": -4.5, "upper_mark_eV": -1.4}}, "shares_within_0.3_eV_of_the_valence_band_top_percent": {"I 5p": 59, "V 3d": 20, "Sn 5s": 18, "Sn 5p": 1, "the rest": 1}, "shares_within_0.3_eV_of_the_conduction_band_bottom_percent": {"V 3d": 52, "Sn 5p": 25, "I 5p": 15, "the rest": 8}, "shares_of_the_highest_filled_state_percent": {"I 5p": 56, "V 3d": 24, "Sn 5s": 18, "Sn 5p": 1, "the rest": 1}, "shares_of_the_lowest_empty_state_percent": {"Sn 5p": 74, "I 5p": 9, "the rest": 16}, "other_spins_edge_below_the_valence_band_top_eV": 0.23, "other_spins_edge_above_the_conduction_band_bottom_eV": 0.02, "top_and_bottom_have_opposite_spins": false}, "structure": {"cell": {"a": 16.088, "b": 4.306, "c": 10.285, "beta": 103.96}, "sites": [["Sn", "4i", 0.3349, 0, 0.6676], ["V", "2a", 0, 0, 0], ["I", "4i", 0.017, 0, 0.2859], ["I", "4i", 0.3106, 0, 0.3463], ["I", "4i", 0.3748, 0, 0.9799]], "relaxed_in": "r²SCAN+U+rVV10 (U = 1 eV on V)", "starting_structure": "a calculated one from the Alexandria database"}, "ground_state": {"method": "r²SCAN+U+rVV10", "program": "our DFT code", "energy_above_hull_meV_per_atom": 20, "magnetic_order": "ferromagnetic", "kind_of_order_is_decided_in_this_method": false}, "notes_on_the_results": {"notes": ["Part of Sn 5p lies far down, among the s bands, which pull its lower mark down to −12.2 eV, and can pull its centre too, which comes out at −4.34 eV, so neither is given as a value.", "The remaining notes are on the crystal's structure and ground state.", "The magnetic order is undecided, since the lowest states are too close to rank with confidence.", "The gap depends on the order: in r²SCAN+U+rVV10 and on the same k-points, another state, with opposed spins and no net moment, has a gap that is 0.16 eV wider."]}, "run_times": {"this_property": ["Our DFT code, r²SCAN+U+rVV10 single point with density of states (9 atoms, 108 k-points, 1,176-point k-mesh for the density of states, spin-polarised): 2.6 min on 16 vCPUs (Intel Xeon)."]}}